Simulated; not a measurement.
{"formula": "Ba3VO5", "space_group": "I4/mcm", "property": "magnetic ground state among collinear orders", "method": {"name": "r²SCAN+U (U = 1 eV on V)", "program": "dft", "known_error": "On oxides and halides with a U in our tests, it told rightly whether a magnet has a net moment or is an antiferromagnet in 158 of 184, missed measured ordered moments by 0.3 μB on average, and gave an order to 10 of 11 that really have none."}, "notes": ["The moments are spins alone, and a site's is that within a sphere whose radius is about 0.4 of its atom's shortest bond.", "A U can give moments to a compound with one d electron that really has none, as it does the metal SrVO₃, and VO₂, whose ions really pair."], "caution": "Some of these results are doubtful; see the notes after them.", "values": {"magnetic_order": "antiferromagnetic", "kind_of_order_is_decided_in_this_method": false, "net_moment_μB_per_formula_unit": 0.0, "site_moments_μB": {"V": [0.71, -0.71]}, "list_of_orders": [{"order": "spins opposed in none of the V–V pairs at 5.14 Å and all at 5.94 Å", "energy_meV_per_magnetic_atom": -0.3}, {"order": "spins opposed in half of the V–V pairs at 5.14 Å and none at 5.94 Å", "energy_meV_per_magnetic_atom": -0.2}, {"order": "spins opposed in all of the V–V pairs at 5.14 Å and none at 5.94 Å", "energy_meV_per_magnetic_atom": -0.2}, {"order": "spins opposed in half of the V–V pairs at 5.14 Å and all at 5.94 Å", "energy_meV_per_magnetic_atom": -0.2}, {"order": "the ground state's order (spins opposed in all of the V–V pairs at 5.14 Å and all at 5.94 Å)", "energy_meV_per_magnetic_atom": -0.1}, {"order": "parallel spins", "energy_meV_per_magnetic_atom": 0}]}, "structure": {"cell": {"a": 7.27, "c": 11.89}, "sites": [["Ba", "4a", 0, 0, 0.25], ["Ba", "8h", 0.1796, 0.6796, 0], ["V", "4b", 0, 0.5, 0.25], ["O", "4c", 0, 0, 0], ["O", "16l", 0.1358, 0.6358, 0.344]], "relaxed_in": "r²SCAN+U (U = 1 eV on V)", "starting_structure": "a calculated one from the Materials Project"}, "ground_state": {"method": "r²SCAN+U", "program": "dft", "energy_above_hull_meV_per_atom": 0}, "notes_on_the_results": {"notes": ["By their coarse meshes of k-points, the list's energies can be several meV off.", "The lowest orders that were compared lie within 1 meV per magnetic atom of each other, so in this method the crystal would order only below about 10 K, if at all, unless other pairs of spins couple more strongly.", "The magnetic order is undecided, since the lowest states are too close to rank with confidence. One of them has a net moment of 1.0 μB per formula unit, and the values are for another. Spins are opposed in all of the V–V pairs at 5.14 Å and in all at 5.94 Å. The spins form alternating (101) layers, 3.1 Å apart.", "This is the lowest state found from eight collinear starts. The list's distances and energies, per V, are from rougher runs with fewer k-points, on the structure relaxed from parallel spins. With the full k-points, and relaxed only where that promised a gain, this state lies 0.1 meV per V below parallel spins. The order that is lowest in the list has no final run to set against this one, so the pattern of the opposed spins is in doubt. The gap depends on the order: in r²SCAN+U and on the same k-points, another state, with a net moment of 1.0 μB per formula unit, has a gap that is 0.17 eV narrower. The list leaves out further states, from −0.2 up.", "The electrons with a U may settle in several states, and this is the lowest that a search found in this cell."]}}